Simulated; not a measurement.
{"formula": "Cu2Au5Zn", "space_group": "I4/mmm", "property": "plasma frequency and Fermi velocity", "method": {"name": "r²SCAN", "program": "The DFT code and BoltzTraP2 26.3.1", "known_error": "In our tests on 28 metals, its plasma frequencies missed the measured ones by 13% in the median and were mostly too high, most of all in the magnets Fe and FeSn, at 1.7 and 2.6 times the measured."}, "notes": ["BoltzTraP2 interpolated the bands from 936 irreducible k-points. The sums over the Fermi surface are at 300 K, without spin–orbit coupling. The plasma frequency is Drude's, unscreened. All electrons are taken to have one mean free path λ, which isn't calculated. Correlations that make electrons heavier are left out."], "structure": {"cell": {"a": 5.7, "c": 7.733}, "sites": [["Cu", "4c", 0, 0.5, 0], ["Au", "2a", 0, 0, 0], ["Au", "8f", 0.25, 0.25, 0.25], ["Zn", "2b", 0, 0, 0.5]], "relaxed_in": "r²SCAN", "starting_structure": "a calculated one from the Alexandria database"}, "values": {"plasma_frequency_eV": 7.46, "rms_fermi_velocity_1e5_m_per_s": 10.9, "resistivity_times_mean_free_path_1e-16_ohm_m2": 9.97, "lowest_plasma_frequency_eV": 7.44, "highest_plasma_frequency_eV": 7.52, "resistivity_times_mean_free_path_along_best_axis_1e-16_ohm_m2": 9.84, "resistivity_times_mean_free_path_along_worst_axis_1e-16_ohm_m2": 10.2}, "ground_state": {"method": "r²SCAN", "program": "dft", "energy_above_hull_meV_per_atom": 37, "magnetic_order": "none"}, "notes_on_the_results": {"notes": ["The plasma frequency is 7.44 eV in the ab plane and 7.52 along c, with a root mean square of 7.46. On their own k-mesh, these sums have 0.28 states per eV and atom at the Fermi level.", "The resistivity times λ is 9.84 × 10⁻¹⁶ Ω m² in the ab plane and 10.2 along c, with a harmonic mean of 9.97."]}, "run_times": {"this_property": ["r²SCAN single point with band energies, 2 runs (8 atoms, 7×7×7 k-mesh): 14 s (bands at 66 k-points) and 22 s (bands at 150 k-points) on 4 vCPUs (AMD EPYC).", "r²SCAN single point with band energies, 5 runs (8 atoms, 7×7×7 k-mesh): from 9 s (bands at 405 k-points) to 17 s (bands at 320 k-points) on 16 vCPUs (AMD EPYC), summing to 72 s.", "BoltzTraP2, band interpolation and Boltzmann transport, 4 runs (8 atoms, 5 bands): from 16 s (66 irreducible k-points) to 19 s (936 irreducible k-points) on 4 vCPUs (AMD EPYC), summing to 69 s.", "Together these used 26 vCPU-minutes."]}}